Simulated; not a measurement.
{"formula": "ZnZr4N3", "space_group": "P6_3/mmc", "property": "plasma frequency and Fermi velocity", "method": {"name": "r²SCAN", "program": "The DFT code and BoltzTraP2 26.3.1", "known_error": "In our tests on 28 metals, its plasma frequencies missed the measured ones by 13% in the median and were mostly too high, most of all in the magnets Fe and FeSn, at 1.7 and 2.6 times the measured."}, "notes": ["BoltzTraP2 interpolated the bands from 616 irreducible k-points. The sums over the Fermi surface are at 300 K, without spin–orbit coupling. The plasma frequency is Drude's, unscreened. All electrons are taken to have one mean free path λ, which isn't calculated. Correlations that make electrons heavier are left out."], "values": {"plasma_frequency_eV": 3.18, "rms_fermi_velocity_1e5_m_per_s": 3.53, "resistivity_times_mean_free_path_1e-16_ohm_m2": 18.2, "lowest_plasma_frequency_eV": 2.83, "highest_plasma_frequency_eV": 3.34, "resistivity_times_mean_free_path_along_best_axis_1e-16_ohm_m2": 16.3, "resistivity_times_mean_free_path_along_worst_axis_1e-16_ohm_m2": 23.7}, "structure": {"cell": {"a": 3.258, "c": 24.582}, "sites": [["Zn", "2c", "1/3", "2/3", 0.25], ["Zr", "4e", 0, 0, 0.1584], ["Zr", "4f", "1/3", "2/3", 0.0554], ["N", "2a", 0, 0, 0], ["N", "4f", "1/3", "2/3", 0.6074]], "relaxed_in": "r²SCAN", "starting_structure": "a calculated one from the Open Quantum Materials Database"}, "ground_state": {"method": "r²SCAN", "program": "dft", "energy_above_hull_meV_per_atom": 62, "magnetic_order": "none"}, "notes_on_the_results": {"notes": ["The plasma frequency is 3.34 eV in the ab plane and 2.83 along c, with a root mean square of 3.18. On their own k-mesh, these sums have 0.44 states per eV and atom at the Fermi level.", "The resistivity times λ is 16.3 × 10⁻¹⁶ Ω m² in the ab plane and 23.7 along c, with a harmonic mean of 18.2."]}, "run_times": {"this_property": ["r²SCAN single point with band energies, 7 runs (16 atoms, 288 k-points): from 9 s (bands at 48 k-points) to 30 s (bands at 616 k-points) on 16 vCPUs (AMD EPYC), summing to 2.3 min.", "BoltzTraP2, band interpolation and Boltzmann transport, 4 runs (16 atoms, 8 bands): from 3 s (88 irreducible k-points) to 7 s (616 irreducible k-points) on 4 vCPUs (AMD EPYC), summing to 17 s.", "Together these used 38 vCPU-minutes."]}}